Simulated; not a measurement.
{"title": "On bare CuO(111), SF₄ hands one F to one Cu atom, while the rest of it bonds to an O atom", "sort": "barrier of a ligand's transfer to an oxide", "process": "A model of a step in thermal atomic layer etching. Materials and reagents are varied systematically, so this pair needn't be a known or workable etch.", "equation": "O* + SF₄ → O–SF₃* + F*", "notation": "A star marks what is bound to the surface. Each gas is the one written molecule, though some would condense or form dimers, as those of Al and Ga do strongly.", "surface": "bare CuO(111). The reacting atom is one of the top Cu atoms, chosen for its low coordination. It starts with 3 O as neighbours. Only paths that hand the ligand to that atom were searched.", "series": [{"series": "On oxides, SF₄ hands one F to a metal atom, while the rest of it bonds to an O atom", "what_changes": "the surface", "here": "bare CuO(111)"}, {"series": "On bare CuO(111), a reagent hands one F to one Cu atom, while the rest of it bonds to an O atom", "what_changes": "the reagent", "here": "SF₄"}, {"series": "On bare CuO(111), MF₄ hands one F to one Cu atom, while the rest of it bonds to an O atom", "what_changes": "the central atom M", "here": "S"}], "method": {"slab": "The slab was cut from the crystal, at r²SCAN+rVV10's lattice, as a stoichiometric and nonpolar one whose ending the learned potential PET-MAD chose. Both its sides were relaxed in r²SCAN+rVV10 before its lowest atoms were held. Its ions start in high spin, in an antiferromagnetic order. The searches for lower electronic states keep that order, and no Hubbard U is used. For this record DFT relaxed all but the 32 held atoms of the slab's 128 (Cu₆₄O₆₄), in a periodic cell of 11.49 by 12.90 Å at 111° (1.39 nm²) that is 25 Å high.", "dft": "Plane-wave PAW DFT, with a cutoff of 570 eV (around which the plane waves fade out), a 2×2 mesh of k-points shifted from Γ by 0.5 and 0.5 of a step, Gaussian smearing of 0.02 eV and a dipole correction. Each gas is one molecule in a box, at the same cutoff. Structures were converged on r²SCAN+rVV10's own forces, to 0.03 eV/Å unless a doubt says otherwise, by our optimiser, in which a learned potential only chooses the next point. Each energy is then a single point with a search for lower electronic states, magnetic ones included. The values in HSE06-D3(BJ), rev-vdW-DF2 and RPBE are such single points on r²SCAN+rVV10's structures, and not those methods' own minima or saddles. RPBE has no dispersion term, so can put a state that dispersion binds, as it does a large adsorbed molecule, far too high.", "search": "Paths were searched with the potential PET-MAD (PET-MAD-S 1.6, learned from r²SCAN without spin), with D3(BJ) added. From 32 choices of reacting atoms it relaxed 205 poses with the bonds half made, tried to climb from 28 of them to saddles, and drove the bonds from 20 other starts, and found 36 paths, repeats included. The choices were of these sorts: S goes to a bridging O of the same Cu atom; S goes to a bridging O that isn't bonded to that Cu atom. One of the lowest paths was then tried in DFT. A lower path, or another reaction altogether, may exist. Any barrier between the gas and the path's start wasn't searched for in DFT.", "zero_point_terms": "They are harmonic, from the vibrations of 11 atoms at and around the reacting bonds, with all the others held."}, "known_errors": ["This sort of step hasn't been checked against measurements on surfaces.", "A search with twice the effort and another seed led DFT to a highest saddle or a product over 0.1 eV lower in 8 of 28 repeated cases (by up to 1.19 eV), and to another sort of outcome in 3. On bare oxides alone, it found a lower one in 4 of 7. A finer k-mesh changed 14 cases' energies by 0.003 eV on average (0.4% of their mean size), and by at most 0.01.", "Molecules and crystals passed our check of the changes between like cases, against measured or tabulated enthalpies, which include the vibrations that these energies lack. r²SCAN+rVV10's mean errors, with their shares of the enthalpies' mean size, were 0.17 eV (5%) for 19 sublimations of halides, 0.10 eV (9%) for 13 gaseous dimers and adducts, 0.31 eV (33%) for 9 gas reactions that each exchange two to four F for Cl (half of it from InF₃ alone) and 0.33 eV (35%) for 4 reactions that form gaseous acetylacetonates. In the first two groups its values mostly lie above the enthalpies. On r²SCAN+rVV10's structures the four shares were 4, 8, 50 and 52% in HSE06-D3(BJ); 11, 10, 39 and 46% in rev-vdW-DF2; 43, 42, 41 and 53% in RPBE; 4, 5, 35 and 24% in ωB97M-V.", "Energies are electronic ones, extrapolated to no smearing, with no zero-point, thermal or entropy terms and no spin–orbit coupling. They hold for this slab and coverage, and the slab's size wasn't varied for this case.", "Products in which the halogen has also taken the site of one of the surface's O weren't sought, so the series leave out the few that turned up. "], "doubts": ["r²SCAN+rVV10 makes CuO's cell 10% shorter along a and 14% longer along b than measured (Crystallography Open Database, 7212242), and the slab has that lattice."], "reacting_bonds": {"site_and_mechanism": "S goes to a bridging O of the same Cu atom", "bonds_to_form": ["F130–Cu60", "S129–O120"], "bonds_to_break": ["S129–F130"], "bonds_free_to_break_or_stay": ["O120–Cu60"]}, "outcome": "No barrier was found along this path. DFT followed it downhill to the reacted state. It starts 0.38 eV below the reactants apart, with the gas's nearest atom 3.3 Å from one of the surface's.", "values": [{"quantity": "barrier from the path's start to its end", "definition": "No saddle was found, in r²SCAN+rVV10. The other methods didn't test that.", "eV": {"r²SCAN+rVV10": 0.0}}, {"quantity": "reaction energy", "definition": "The energy of the path's end less that of the reactants apart. It's negative where the step releases energy. The product is the minimum in which this path ends, and may not be the lowest.", "eV": {"r²SCAN+rVV10": -1.35, "HSE06-D3(BJ)": -1.32, "rev-vdW-DF2": -0.71, "RPBE": -0.03}, "agreement": "The slab's 3 methods with dispersion agree on the sign, and span 0.64 eV, or 47% of r²SCAN+rVV10's value.", "zero_point_term_to_add_eV": {"r²SCAN+rVV10": 0.01}}], "notes": ["rev-vdW-DF2's values are less sure, since the program warned of the surface before the step and the path's end (changed order, unconfirmed state).", "In rev-vdW-DF2 the atoms' moments differ much from r²SCAN+rVV10's in the surface before the step and the path's end.", "RPBE's values are less sure, since the program warned of the surface before the step and the path's end (changed order, lower energy magnetic state, unconfirmed state).", "In RPBE the atoms' moments differ much from r²SCAN+rVV10's in the surface before the step and the path's end."], "states": {"about": "All of these are r²SCAN+rVV10's, unless a key names another method. An atom's number is its place in the cell, and a bonded neighbour is any atom within about 1.3 times the sum of the covalent radii, which at a saddle can be a mere contact. Energies count from the surface before the step, with any arriving gas far away. Atoms' moments are Hirshfeld's. A slab's gap and edges are those of the whole thin slab at its k-points, surface states and underside included, so they aren't the material's own. Those points omit Γ, so they can overstate even the slab's gap, and serve only to compare states. Where a molecule has no bound empty level, its LUMO is a state of its box. The dipole is the whole cell's, and is positive where its positive end is on top.", "in_order": [{"state": "the surface before the step", "is": "a minimum", "lengths_Å": {"O120–Cu60": 1.81}, "bonded_neighbours_Å": {"Cu60": "O120 1.81, O112 1.90, O100 1.93", "O120": "Cu60 1.81, Cu47 1.90, Cu61 1.91"}, "bader_charges_e": {"Cu60": 0.99, "O120": -1.07}, "moments_muB": {"cell": 0.0, "Cu60": 0.51}, "gap_eV": {"r²SCAN+rVV10": 0.4, "HSE06-D3(BJ)": 2.13}, "band_edges_from_the_vacuum_eV": {"r²SCAN+rVV10": {"highest_filled": -5.4, "lowest_empty": -5.01}, "HSE06-D3(BJ)": {"highest_filled": -6.23, "lowest_empty": -4.11}}, "dipole_e_Å": 0.01}, {"state": "the arriving gas", "is": "a molecule of SF₄", "lengths_Å": {"S129–F130": 1.66}, "bonded_neighbours_Å": {"S129": "F132 1.56, F133 1.56, F131 1.66, F130 1.66", "F130": "S129 1.66"}, "bader_charges_e": {"S129": 2.69, "F130": -0.66}, "homo_lumo_gap_eV": {"r²SCAN+rVV10": 5.68, "HSE06-D3(BJ)": 7.03}}, {"state": "the path's start", "is": "no minimum, but the point from which DFT's free relaxation began, as the potential's search placed it", "energy_eV": -0.38, "lengths_Å": {"F130–Cu60": 3.49, "S129–O120": 3.4, "S129–F130": 1.69, "O120–Cu60": 1.82}}, {"state": "the path's end", "is": "a minimum", "energy_eV": -1.35, "lengths_Å": {"F130–Cu60": 1.97, "S129–O120": 1.79, "S129–F130": 2.52, "O120–Cu60": 2.0}, "bonded_neighbours_Å": {"Cu60": "O112 1.90, O100 1.93, O120 2.00, F130 1.97", "O120": "S129 1.79, Cu47 1.98, Cu60 2.00, Cu61 2.02", "S129": "F132 1.57, F131 1.59, F133 1.67, O120 1.79", "F130": "Cu60 1.97, Cu45 2.03"}, "bader_charges_e": {"Cu60": 1.11, "O120": -1.08, "S129": 2.49, "F130": -0.71, "sum over the atoms from the gas": -0.25}, "moments_muB": {"cell": 0.0, "Cu60": 0.57}, "gap_eV": {"r²SCAN+rVV10": 0.39, "HSE06-D3(BJ)": 2.07}, "dipole_e_Å": -0.27, "other_bonds_since_the_reactants": "Cu45–F130 formed"}]}, "structures": {"about": "Positions in Å of the reacting groups and the atoms that hold them, with the vacuum along +z. The minima and saddles are r²SCAN+rVV10's. The slab is periodic in its plane, so two bonded atoms may be printed a cell apart.", "the path's start": "Cu45 -3.69 9.62 13.61; Cu47 0.31 6.72 13.73; Cu60 -0.84 9.63 13.64; Cu61 -2.53 6.72 13.74; O100 -0.88 9.41 11.72; O112 -0.53 11.47 13.29; O120 -1.10 7.92 14.21; S129 -2.32 8.57 17.32; F130 -2.56 10.11 16.64; F131 -1.99 7.18 18.16; F132 -0.83 8.98 17.51; F133 -2.94 9.15 18.64", "the path's end": "Cu45 -3.58 9.67 13.67; Cu47 0.39 6.66 13.72; Cu60 -0.96 9.75 13.71; Cu61 -2.53 6.66 13.70; O100 -0.81 9.38 11.83; O112 -0.55 11.55 13.24; O120 -1.04 7.86 14.37; S129 -1.38 7.94 16.13; F130 -2.26 10.09 15.15; F131 -0.63 6.54 16.27; F132 -0.12 8.88 16.26; F133 -1.46 7.98 17.80"}, "run_times": ["search for a molecule's low forms with the learned potential OrbMol-v2 (5 atoms): 15 s on 8 vCPUs (AMD EPYC).", "search for the step's paths with the learned potential PET-MAD and D3(BJ) (133 atoms): 4,461 s on 16 vCPUs (Intel Xeon).", "r²SCAN+rVV10 relaxation, with the learned potential PET-MAD choosing the steps, 8 runs (128 to 133 atoms): 402 to 3,477 s each on 16 vCPUs (AMD EPYC, Intel Xeon).", "r²SCAN+rVV10 single point, with a search for lower electronic states, 10 runs (128 to 133 atoms): 628 to 1,525 s each on 16 vCPUs (AMD EPYC, Intel Xeon).", "r²SCAN+rVV10 relaxation of a molecule in the DFT code, with the learned potential PET-MAD choosing the steps (5 atoms): 18 s on 8 vCPUs (AMD EPYC).", "r²SCAN+rVV10 single point of a molecule in the DFT code, with a search for lower electronic states (5 atoms): 20 s on 8 vCPUs (AMD EPYC).", "r²SCAN+rVV10 search for saddles and their ends in the DFT code, with the learned potential PET-MAD choosing the steps (133 atoms): 1,382 s on 16 vCPUs (AMD EPYC).", "search for the lowest product with the learned potential PET-MAD and D3(BJ) (133 atoms): 449 s on 16 vCPUs (AMD EPYC).", "rev-vdW-DF2 single point of a molecule in the DFT code, with a search for lower electronic states (5 atoms): 12 s on 8 vCPUs (AMD EPYC).", "RPBE single point of a molecule in the DFT code, with a search for lower electronic states (5 atoms): 6 s on 8 vCPUs (AMD EPYC).", "HSE06-D3(BJ) single point of a molecule in the DFT code, with a search for lower electronic states (5 atoms): 25 s on 8 vCPUs (AMD EPYC).", "rev-vdW-DF2 single point, with a search for lower electronic states, 2 runs (128 to 133 atoms): 4,252 to 7,133 s each on 16 vCPUs (Intel Xeon).", "RPBE single point, with a search for lower electronic states, 2 runs (128 to 133 atoms): 4,035 to 5,475 s each on 16 vCPUs (AMD EPYC).", "HSE06-D3(BJ) single point, with a search for lower electronic states, 2 runs (128 to 133 atoms): 37 to 42 s each on one H200.", "r²SCAN+rVV10 force constants by finite differences in the DFT code, 2 runs (128 to 133 atoms): 3,083 to 10,805 s each on 16 vCPUs (AMD EPYC, Intel Xeon 6975P-C).", "r²SCAN+rVV10 force constants by finite differences in the DFT code (5 atoms): 120 s on 8 vCPUs (AMD EPYC)."]}